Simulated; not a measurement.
{"formula": "Hf3Zr3RhBi2", "space_group": "P-62m", "property": "orbital make-up of the electronic states", "method": {"name": "r²SCAN, with Löwdin's projections of the states", "program": "our DFT code", "known_error": "In our tests on 61 crystals, our DFT code and VASP agreed within 0.05 eV on a centre and 1 point on a share nine times in ten, but another choice of orbitals often changes a share by 10 to 60% of itself, and typically moves a centre by 0.1 eV, or by 0.3 for an early metal's d and 0.7 for a metal's p."}, "notes": ["Our DFT code projects the states on free atoms' orbitals, made orthogonal by Löwdin's method, and our own script averages over energy, so counts and shares are approximate.", "A shell's centre is the mean energy of the middle 80% of its filled states, over all its element's atoms, and its marks are the means around their 10% and 90% points. Its count includes its share of the bonds, so a formally empty shell has one too.", "Energies are from the Fermi level, and states are counted down to −12 eV, or −17 for Hf 5d, Zr 4d, Bi 6s and Bi 6p. A shell may have gaps between its marks, so its centre is a mean and needn't be a level. Weight in a distant band can pull a mark far out, and the centre too.", "Densities of states are of both spins, and are converged to about 5%, except beside narrow peaks and in dips. Those at the Fermi level are averaged over about 0.1 eV, so beside a steep edge they take in its tail.", "The rest of the states lies in shells that aren't named, such as most elements' outer s, or in no orbital, as between the atoms. Most metals' empty p shells aren't projected on, so their neighbours' counts and shares take in part of that weight.", "These states are calculated without spin–orbit coupling, which would split Bi 6p and Hf 5d."], "structure": {"cell": {"a": 7.928, "c": 3.67}, "sites": [["Hf", "3f", 0.2417, 0, 0], ["Zr", "3g", 0.6009, 0, 0.5], ["Rh", "1b", 0, 0, 0.5], ["Bi", "2c", "1/3", "2/3", 0]], "relaxed_in": "r²SCAN", "starting_structure": "a calculated one from the Open Quantum Materials Database"}, "values": {"filled_shells": {"Hf 5d": {"electrons_per_atom": 3.0, "centre_eV": -1.89, "lower_mark_eV": -4.3, "upper_mark_eV": -0.3}, "Zr 4d": {"electrons_per_atom": 3.2, "centre_eV": -1.7, "lower_mark_eV": -4.8, "upper_mark_eV": -0.3}, "Rh 4d": {"electrons_per_atom": 8.2, "centre_eV": -3.35, "lower_mark_eV": -4.2, "upper_mark_eV": -1.9}, "Bi 6s": {"electrons_per_atom": 1.6, "centre_eV": -11.86, "lower_mark_eV": -12.5, "upper_mark_eV": -9.6}, "Bi 6p": {"electrons_per_atom": 3.6, "centre_eV": -3.64, "lower_mark_eV": -5.2, "upper_mark_eV": -1.5}}, "states_at_the_fermi_level_per_eV_per_atom": 0.6, "mean_states_per_eV_per_atom_in_ranges_from_the_fermi_level": {"−1.5 to 0 eV": 0.95, "−0.3 to 0 eV": 0.74, "0 to 0.3 eV": 0.55, "0 to 1.5 eV": 0.69}, "shares_at_the_fermi_level_percent": {"Zr 4d": 45, "Hf 5d": 38, "Rh 4d": 6, "Bi 6p": 2, "the rest": 9}, "states_at_the_fermi_level_per_eV_per_atom_of_its_element": {"Hf 5d": 0.69, "Zr 4d": 0.82, "Rh 4d": 0.33, "Bi 6s": 0.006, "Bi 6p": 0.043}}, "ground_state": {"method": "r²SCAN", "program": "our DFT code", "energy_above_hull_meV_per_atom": 0, "magnetic_order": "none"}, "notes_on_the_results": {"notes": ["Within 1.5 eV of the Fermi level the density of states, per eV and atom and averaged over about 0.1 eV, is highest (1.25) at −1.20 eV. It stays above half of that from −1.38 to −0.03 eV. Within 1.5 eV of the Fermi level it is lowest (0.52) at +0.80 eV."]}, "run_times": {"this_property": ["Our DFT code, r²SCAN single point with density of states (9 atoms, 250 k-points, 1,800-point k-mesh for the density of states): 36 s on 16 vCPUs (AMD EPYC)."]}}